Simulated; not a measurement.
{"formula": "BaS4O13", "space_group": "C2/c", "property": "effective masses", "method": {"name": "r²SCAN without spin–orbit coupling or phonons, as the bare bands' conductivity masses, averaged over each edge's carriers at 300 K", "program": "The DFT code and BoltzTraP2 26.3.1", "known_error": "We have no test on bands as narrow as its holes', whose masses depend strongly on the functional, and whose real carriers often hop as small polarons, while in our tests the electrons' masses of 12 semiconductors were 8% off HSE06's."}, "notes": ["A carrier's mass is the harmonic mean over directions.", "The distance to the next band is the least at one k-point, among the states within 0.1 eV of the edge.", "Values are capped at 50 mₑ. A heavier mass is only rough, and the interpolation's noise can make it far too light.", "Coordinates of k are in the reciprocal axes of the conventional cell.", "The remaining notes are on the crystal's structure and ground state.", "The gap in r²SCAN is typically 20 to 30% too narrow, by our tests."], "values": {"electron_mass_mₑ": 0.88, "electron_masses_by_direction_mₑ": {"along b": 0.77, "at 30° from the normal to the bc plane": 0.8, "at 30° from c": 1.1}, "electron_density_of_states_mass_mₑ": 0.85, "effective_density_of_conduction_states_at_300_K_per_cm3": 2e+19, "conduction_bottom_at": "Γ", "distance_to_the_next_conduction_band_eV": 0.3, "hole_mass_mₑ": 20, "hole_masses_by_direction_mₑ": {"at 4° from the normal to the ab plane": 8.1, "at 4° from a": "over 50", "along b": "over 50"}, "hole_density_of_states_mass_mₑ": 19, "effective_density_of_valence_states_at_300_K_per_cm3": 2.1e+21, "valence_top_at": "near k = (0.4, 0, −0.04)", "distance_to_the_next_valence_band_eV": 0.0}, "structure": {"cell": {"a": 9.312, "b": 11.847, "c": 9.63, "beta": 98.3}, "sites": [["Ba", "4e", 0, 0.1968, 0.25], ["S", "8f", 0.0964, 0.3274, 0.8821], ["S", "8f", 0.243, 0.0446, 0.5755], ["O", "4e", 0, 0.6092, 0.25], ["O", "8f", 0.0024, 0.2603, 0.9527], ["O", "8f", 0.1292, 0.0152, 0.1293], ["O", "8f", 0.1399, 0.4313, 0.9713], ["O", "8f", 0.157, 0.3938, 0.3257], ["O", "8f", 0.2097, 0.0919, 0.4377], ["O", "8f", 0.2152, 0.2743, 0.8302]], "relaxed_in": "r²SCAN", "starting_structure": "a calculated one from the Materials Project"}, "ground_state": {"method": "r²SCAN", "program": "dft", "energy_above_hull_meV_per_atom": 0, "magnetic_order": "none"}, "notes_on_the_results": {"notes": ["The valence band comes within 0.02 eV of its top at Γ too.", "Holes, whose edge lies at a point near k = (0.4, 0, −0.04): 8.05 mₑ at 4° from the normal to the ab plane, 54 at 4° from a and 130 along b, with a harmonic mean of 20.0. Their band comes within 0.02 eV of that edge at Γ, where the gap counts as direct. Their density-of-states mass, with all bands and valleys, is 19.1 mₑ. At the edge's own wavevector, the next band lies 0.04 eV lower. Among the states within 0.1 eV of the edge, that vertical distance falls to zero."]}, "run_times": {"this_property": ["r²SCAN single point with band energies, 5 runs (36 atoms, 18 k-points): from 14 s (bands at 39 k-points) to 43 s (bands at 320 k-points) on 16 vCPUs (AMD EPYC), summing to 2.7 min.", "r²SCAN single point with band energies (36 atoms, 18 k-points, bands at 1 k-point): 12 s on 4 vCPUs (AMD EPYC).", "BoltzTraP2, band interpolation and Boltzmann transport (36 atoms, 6 bands, 421 irreducible k-points): 3 s on 4 vCPUs (Intel Xeon).", "Together these used 44 vCPU-minutes."]}}